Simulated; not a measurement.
{"formula": "ZrNiIn2", "space_group": "Cmcm", "property": "relaxed structure and formation energy", "method": {"name": "r²SCAN", "program": "dft", "known_error": "On alloys and other crystals with few anions or none in our tests, it missed measured formation enthalpies by 0.05 eV per atom and volumes by 1.5% on average. Its competing phases and elements may have used any of our builds. Put on one zero, their energies agreed within 0.13 meV per atom in nine of ten, but about one magnetic run in fifty ended in another state."}, "notes": ["A learned potential took the relaxation's first steps, and DFT finished it. No distortion of lower symmetry was looked for, except any that an order of spins or orbitals brings, so the crystal may be unstable against one.", "The hull is built from a list of measured and predicted phases of these elements, in the same method. Most of those were relaxed by a learned potential and then loosely by DFT, which in a few left the potential's cell as it was.", "In our tests the cohesive energies of 22 transition metals missed by 0.4 eV per atom on average, and a compound carries its elements' errors in proportion.", "The states at the Fermi level are averaged over about 0.1 eV.", "The formation energy is relative to ω-Zr (lower in r²SCAN than its usual form), ferromagnetic fcc Ni and tetragonal In.", "Our list of phases has no other structure of this formula, so none was compared."], "structure": {"cell": {"a": 4.18, "b": 10.064, "c": 7.132}, "sites": [["Zr", "4c", 0, 0.0662, 0.25], ["Ni", "4c", 0, 0.786, 0.25], ["In", "8f", 0, 0.3615, 0.048]], "relaxed_in": "r²SCAN", "before_relaxation": {"source": "a calculated one from the Alexandria database", "space_group": "Cmcm", "cell": {"a": 4.194, "b": 10.168, "c": 7.224}, "sites": [["Zr", "4c", 0, 0.0662, 0.25], ["Ni", "4c", 0, 0.7848, 0.25], ["In", "8f", 0, 0.3622, 0.0478]]}}, "values": {"formation_energy_eV_per_atom": -0.331, "energy_above_hull_meV_per_atom": 84, "cohesive_energy_eV_per_atom": 4.12, "band_gap_eV": 0.0, "states_at_fermi_level_per_eV_per_atom": 0.43, "unenhanced_sommerfeld_coefficient_mJ_per_K2_per_mol_of_atoms": 1.02, "density_g_per_cm3": 8.4, "volume_Å3_per_atom": 18.75, "magnetic_order": "none", "dimensions_of_bonding": 3, "is_polar": false, "nearest_neighbours_Å": {"Ni–In": 2.59, "Zr–Ni": 2.82}, "neighbours": {"Zr": "3 Ni (1 at 2.82 and 2 at 3.04 Å) and 10 In (4 at 3.07, 4 at 3.27 and 2 at 3.30 Å)", "Ni": "6 In (2 at 2.59 and 4 at 2.65 Å) and 3 Zr (1 at 2.82 and 2 at 3.04 Å)", "In": "3 Ni (1 at 2.59 and 2 at 2.65 Å), 4 In (1 at 2.87, 1 at 2.88 and 2 at 3.14 Å) and 5 Zr (2 at 3.07, 2 at 3.27 and 1 at 3.30 Å)"}, "shortest_distances_of_other_pairs_Å": {"Zr–Zr": 3.81}, "lowest_mixture_of_other_formulas": [{"formula": "Zr2NiIn5", "space_group": "P4_2/mnm", "share_of_atoms": 0.444, "formation_energy_eV_per_atom": -0.398, "structure_is_from": "the Materials Project"}, {"formula": "ZrNiIn", "space_group": "Pmma", "share_of_atoms": 0.417, "formation_energy_eV_per_atom": -0.497, "structure_is_from": "Alexandria"}, {"formula": "Ni2In3", "space_group": "P-3m1", "share_of_atoms": 0.139, "formation_energy_eV_per_atom": -0.223, "structure_is_from": "the Materials Project"}], "energy_above_that_mixture_meV_per_atom": 84}, "notes_on_the_results": {"notes": ["No lower state came from starting with parallel or opposed spins."]}, "run_times": {"relaxation_and_ground_state": ["The learned potential PET-OMat, first guess at the structure, which DFT may not use (8 atoms): 7 s on 4 vCPUs (Intel Xeon).", "r²SCAN single point, 8 runs (8 atoms): from 12 s (300 k-points, light settings) to 46 s (240 k-points, spin-polarised, light settings) on 4 vCPUs (Intel Xeon), summing to 3.5 min.", "r²SCAN single point, 4 runs (16 atoms, spin-polarised, light settings): from 14 s (120 k-points) to 27 s (150 k-points) on 16 vCPUs, summing to 77 s.", "r²SCAN relaxation, 2 runs (8 atoms): 16 s (240 k-points, 6 steps) and 18 s (600 k-points, 4 steps) on 16 vCPUs (Intel Xeon).", "r²SCAN single point with band energies (8 atoms, 288 k-points, bands at 244 k-points): 8 s on 16 vCPUs (AMD EPYC).", "Together these used 46 vCPU-minutes."]}}